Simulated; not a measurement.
{"formula": "Sc4RhGa2Al", "space_group": "R-3m", "property": "relaxed structure and formation energy", "method": {"name": "r²SCAN", "program": "dft", "known_error": "On alloys and other crystals with few anions or none in our tests, it missed measured formation enthalpies by 0.05 eV per atom and volumes by 1.5% on average. Its competing phases and elements may have used any of our builds. Put on one zero, their energies agreed within 0.13 meV per atom in nine of ten, but about one magnetic run in fifty ended in another state."}, "notes": ["A learned potential took the relaxation's first steps, and DFT finished it. No distortion of lower symmetry was looked for, except any that an order of spins or orbitals brings, so the crystal may be unstable against one.", "The hull is built from a list of measured and predicted phases of these elements, in the same method. Most of those were relaxed by a learned potential and then loosely by DFT, which in a few left the potential's cell as it was.", "In our tests the cohesive energies of 22 transition metals missed by 0.4 eV per atom on average, and a compound carries its elements' errors in proportion.", "The states at the Fermi level are averaged over about 0.1 eV.", "A label such as Sc1 counts that element's sites, in the structure's order.", "The formation energy is relative to hcp Sc (ferromagnetic in r²SCAN, unlike the real metal; the moments lower that metal by about 40 meV per Sc atom), fcc Rh, α-Ga and fcc Al.", "Our list of phases has no other structure of this formula, so none was compared."], "structure": {"cell": {"a": 4.704, "c": 22.951}, "sites": [["Sc", "6c", 0, 0, 0.1203], ["Sc", "6c", 0, 0, 0.3717], ["Rh", "3a", 0, 0, 0], ["Ga", "6c", 0, 0, 0.2484], ["Al", "3b", 0, 0, 0.5]], "relaxed_in": "r²SCAN", "before_relaxation": {"source": "a calculated one from the Alexandria database", "space_group": "R-3m", "cell": {"a": 4.726, "c": 23.032}, "sites": [["Sc", "6c", 0, 0, 0.1209], ["Sc", "6c", 0, 0, 0.3721], ["Rh", "3a", 0, 0, 0], ["Ga", "6c", 0, 0, 0.2487], ["Al", "3b", 0, 0, 0.5]]}}, "values": {"formation_energy_eV_per_atom": -0.682, "energy_above_hull_meV_per_atom": 96, "cohesive_energy_eV_per_atom": 4.53, "band_gap_eV": 0.0, "states_at_fermi_level_per_eV_per_atom": 0.4, "unenhanced_sommerfeld_coefficient_mJ_per_K2_per_mol_of_atoms": 0.94, "density_g_per_cm3": 5.09, "volume_Å3_per_atom": 18.33, "magnetic_order": "none", "dimensions_of_bonding": 3, "is_polar": false, "nearest_neighbours_Å": {"Sc–Rh": 2.76, "Sc–Ga": 2.83, "Sc–Al": 2.92}, "neighbours": {"Sc1": "1 Rh at 2.76 Å, 4 Ga (3 at 2.83 and 1 at 2.94 Å), 3 Al at 2.92 Å and 6 Sc (3 at 3.30 and 3 at 3.45 Å)", "Sc2": "4 Ga (1 at 2.83 and 3 at 2.92 Å), 3 Rh at 2.85 Å, 1 Al at 2.95 Å and 6 Sc (3 at 3.24 and 3 at 3.30 Å)", "Rh": "8 Sc (2 at 2.76 and 6 at 2.85 Å) [cube]", "Ga": "8 Sc (4 at 2.83, 3 at 2.92 and 1 at 2.94 Å) and 3 Al at 3.30 Å", "Al": "8 Sc (6 at 2.92 and 2 at 2.95 Å) and 6 Ga at 3.30 Å"}, "shortest_distances_of_other_pairs_Å": {"Rh–Ga": 3.34}, "lowest_mixture_of_other_formulas": [{"formula": "Sc3Ga2", "space_group": "I4/mcm", "share_of_atoms": 0.536, "formation_energy_eV_per_atom": -0.643, "structure_is_from": "the Materials Project"}, {"formula": "Sc6Rh5Al7", "space_group": "P6_3/mcm", "share_of_atoms": 0.321, "formation_energy_eV_per_atom": -0.96, "structure_is_by_analogy": true}, {"formula": "ScGa", "space_group": "Cmcm", "share_of_atoms": 0.071, "formation_energy_eV_per_atom": -0.683, "structure_is_from": "the Materials Project"}, {"formula": "ScRh", "space_group": "Pm-3m", "share_of_atoms": 0.071, "formation_energy_eV_per_atom": -1.075, "structure_is_from": "the Materials Project"}], "energy_above_that_mixture_meV_per_atom": 96}, "notes_on_the_results": {"notes": ["No lower state came from starting with parallel or opposed spins."]}, "run_times": {"relaxation_and_ground_state": ["The learned potential PET-MAD, first guess at the structure, which DFT may not use (8 atoms): 11 s on 4 vCPUs (AMD EPYC).", "r²SCAN single point, 7 runs: from 6 s (8 atoms, 256 k-points, light settings) to 17 s (16 atoms, 128 k-points, spin-polarised, light settings) on 4 vCPUs (AMD EPYC), summing to 70 s.", "r²SCAN single point, 2 runs (16 atoms, 128 k-points, spin-polarised, light settings): 14 to 17 s each on 16 vCPUs (AMD EPYC).", "r²SCAN relaxation (8 atoms, 256 k-points, 4 steps): 12 s on 4 vCPUs (AMD EPYC).", "r²SCAN single point with band energies (8 atoms, 338 k-points, bands at 154 k-points): 8 s on 16 vCPUs (AMD EPYC).", "Together these used 17 vCPU-minutes."]}}